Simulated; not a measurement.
{"formula": "MgZnSe2", "space_group": "R3m", "property": "large polarons", "method": {"name": "r²SCAN+rVV10, by Fröhlich's model and Feynman's solution of it, from the band masses, the Born charges and the vibrations at Γ, with the response to a field in r²SCAN", "program": "dft", "known_error": "In our tests on six simple semiconductors and halides, the electrons' coupling lay within 20% of the value that follows from measurements in five (listed by Devreese, arXiv:cond-mat/0004497) and was half of it in CuCl (whose measured phonon we took from memory), and holes, edges of d or f bands and compounds of Pb, Bi or Po weren't tested."}, "notes": ["Spin–orbit coupling is left out. Where an edge is made of the levels of Se, other than s levels, it can change that carrier's mass severalfold, and the other values change with the mass.", "Masses are in electron masses, at the polar phonons' energy from each band edge, and α is the Fröhlich coupling. The model leaves out short-range forces, which can trap a carrier whatever its α.", "The remaining notes are on the crystal's structure and ground state.", "The gap in r²SCAN+rVV10 is typically 20 to 30% too narrow, by our tests."], "caution": "The crystal's structure or ground state is in some doubt; see the notes after the results.", "structure": {"cell": {"a": 4.084, "c": 20.106}, "sites": [["Mg", "3a", 0, 0, 0], ["Zn", "3a", 0, 0, 0.5001], ["Se", "3a", 0, 0, 0.1279], ["Se", "3a", 0, 0, 0.6216]], "relaxed_in": "r²SCAN+rVV10", "starting_structure": "a calculated one from the Alexandria database"}, "values": {"electron_frohlich_coupling": 0.52, "electron_polaron_binding_meV": 18, "electron_polaron_mass_m_e": 0.17, "hole_frohlich_coupling": 1.16, "hole_polaron_binding_meV": 41, "hole_polaron_mass_m_e": 0.94, "mean_longitudinal_polar_phonon_meV": 35}, "ground_state": {"method": "r²SCAN+rVV10", "program": "dft", "energy_above_hull_meV_per_atom": 32, "magnetic_order": "none"}, "notes_on_the_results": {"notes": ["ε∞ is 5.26 and ε₀ is 8.05, and 1/ε∞ − 1/ε₀, as a mean over directions, is 0.0658. The longitudinal polar modes that screen most lie between 26 and 42 meV.", "Electrons, at Γ: the conductivity mass is 0.16, and α uses ⟨√m⟩² = 0.16. Summed over the polar modes, α is 0.52, and with a mean phonon of 35 meV the length √(ħ/2mω) is 26.2 Å. The polaron is bound by 18.3 meV, and its mass is 0.17.", "Holes, at Γ: the conductivity mass is 0.74, and α uses ⟨√m⟩² = 0.79, over 2 bands. Summed over the polar modes, α is 1.16, and with a mean phonon of 35 meV the length √(ħ/2mω) is 11.7 Å. The polaron is bound by 41.4 meV, and its mass is 0.94. With the band's anisotropy, the coupling is taken to add to the polaron's mass as α = 1.32 would in a round band. By direction and band, the masses run from about 0.15 to 5.5 or more, so one mass stands for them only roughly.", "The remaining notes are on the crystal's structure and ground state.", "Another structure of this formula, one from Alexandria in space group Pna2_1, lies 8 meV per atom below the crystal."]}, "run_times": {"this_property": ["r²SCAN+rVV10 finite-difference Γ-point phonons with their ground state (4 atoms, 196 k-points): 17 s on 16 vCPUs (AMD EPYC).", "r²SCAN DFPT permittivity and Born charges with their ground state (4 atoms, 196 k-points, further k-points of its own for the field's response): 39 s on 4 vCPUs (AMD EPYC).", "r²SCAN+rVV10 single point with band energies (4 atoms, 108 k-points, bands at 56 k-points): 10 s on 4 vCPUs (AMD EPYC).", "Together these used 7.8 vCPU-minutes."]}}